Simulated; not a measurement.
{"formula": "TiNi", "space_group": "P31m", "property": "relaxed structure and formation energy", "method": {"name": "r²SCAN", "program": "dft", "known_error": "On magnetic metals in our tests, it missed measured formation enthalpies by 0.08 eV per atom and volumes by 2% on average."}, "notes": ["A learned potential took the relaxation's first steps, and DFT finished it. No distortion of lower symmetry was looked for, except any that an order of spins or orbitals brings, so the crystal may be unstable against one.", "The hull is built from a list of measured and predicted phases of these elements, in the same method. Most of those were relaxed by a learned potential and then loosely by DFT, which in a few left the potential's cell as it was.", "In our tests the cohesive energies of 22 transition metals missed by 0.4 eV per atom on average, and a compound carries its elements' errors in proportion.", "The states at the Fermi level are averaged over about 0.1 eV.", "A label such as Ti1 counts that element's sites, in the structure's order.", "The formation energy is relative to ω-Ti (lower in r²SCAN than its usual form) and ferromagnetic fcc Ni.", "r²SCAN can give a metal moments that are too large, or that the real one lacks, and can choose the wrong order."], "caution": "Some of these results are doubtful; see the notes after them.", "structure": {"cell": {"a": 7.215, "c": 5.319}, "sites": [["Ti", "1a", 0, 0, 0], ["Ti", "2b", "1/3", "2/3", 0.1126], ["Ti", "3c", 0.3224, 0, 0.7118], ["Ti", "3c", 0.661, 0, 0.4182], ["Ni", "1a", 0, 0, 0.4562], ["Ni", "2b", "1/3", "2/3", 0.655], ["Ni", "3c", 0.3094, 0, 0.1897], ["Ni", "3c", 0.64, 0, 0.9276]], "relaxed_in": "r²SCAN", "before_relaxation": {"source": "a calculated one from the Materials Project", "space_group": "P31m", "cell": {"a": 7.252, "c": 5.39}, "sites": [["Ti", "1a", 0, 0, 0], ["Ti", "2b", "1/3", "2/3", 0.0983], ["Ti", "3c", 0.3201, 0, 0.7074], ["Ti", "3c", 0.6597, 0, 0.4083], ["Ni", "1a", 0, 0, 0.4546], ["Ni", "2b", "1/3", "2/3", 0.6365], ["Ni", "3c", 0.3115, 0, 0.1869], ["Ni", "3c", 0.6398, 0, 0.9146]]}}, "values": {"formation_energy_eV_per_atom": -0.372, "energy_above_hull_meV_per_atom": 28, "cohesive_energy_eV_per_atom": 5.04, "band_gap_eV": 0.0, "states_at_fermi_level_per_eV_per_atom": 0.72, "unenhanced_sommerfeld_coefficient_mJ_per_K2_per_mol_of_atoms": 1.7, "density_g_per_cm3": 6.64, "volume_Å3_per_atom": 13.32, "magnetic_order": "antiferromagnetic", "kind_of_order_is_decided_in_this_method": false, "net_moment_μB_per_formula_unit": 0.0, "dimensions_of_bonding": 3, "is_polar": true, "nearest_neighbours_Å": {"Ti–Ni": 2.43}, "neighbours": {"Ti1": "8 Ni at 2.43 to 2.89 Å and 3 Ti at 2.79 Å", "Ti2": "8 Ni (7 at 2.43 to 2.53 and 1 at 2.89 Å) and 3 Ti at 2.89 Å", "Ti3": "8 Ni at 2.46 to 2.78 Å and 4 Ti (1 at 2.79, 2 at 2.85 and 1 at 2.90 Å)", "Ti4": "8 Ni at 2.45 to 2.81 Å and 5 Ti (2 at 2.85, 2 at 2.89 and 1 at 2.90 Å)", "Ni1 and Ni2": "8 Ti at 2.43 to 2.89 Å and 3 Ni at 2.64 to 2.73 Å", "Ni3": "8 Ti at 2.45 to 2.81 Å and 4 Ni (1 at 2.64, 1 at 2.76 and 2 at 2.81 Å) [anticuboctahedron]", "Ni4": "8 Ti at 2.52 to 2.73 Å and 5 Ni (2 at 2.73, 1 at 2.76 and 2 at 2.81 Å)"}, "lowest_mixture_of_other_formulas": [{"formula": "Ti7Ni6", "space_group": "R-3m", "share_of_atoms": 0.696, "formation_energy_eV_per_atom": -0.349, "structure_is_from": "OQMD"}, {"formula": "Ti7Ni10", "space_group": "Cmce", "share_of_atoms": 0.304, "formation_energy_eV_per_atom": -0.412, "structure_is_by_analogy": true}], "energy_above_that_mixture_meV_per_atom": -4}, "measured": ["Measured on NiTi (austenite, Pm-3m): band gap 0 eV (metallic, no gap).", "Measured on NiTi (phase not stated): band gap 0 eV (metallic, no gap).", "Measured on TiNi (phase not stated): density 6.5 g/cm³ (shape-memory alloy).", "Measured on NiTi (high-temperature phase, Pm-3m): density 6.45 g/cm³ (Nitinol, near-equiatomic).", "Measured on NiTi (phase not stated): density 6450 kg/m³, or 6.45 g/cm³.", "Measured on TiNi (phase not stated): formation enthalpy -67 kJ/mol (298 K).", "Measured on TiNi (B2, Pm-3m): formation enthalpy -67 kJ/mol.", "Measured on TiNi (P21/m): volume 13.68 Å³/atom (diffraction).", "Measured on TiNi (P21/m): volume 13.64 Å³/atom (diffraction)."], "notes_on_the_results": {"notes": ["The crystal lies 28 meV per atom above another structure of this formula, one from the Materials Project in space group P2_1/m. That structure has a formation energy of −0.400 eV per atom and 13.5 Å³ per atom, and is listed with 12 atoms in its primitive cell. On its own mesh of k-points, that structure's gap is zero in r²SCAN.", "The magnetic order is undecided, since the lowest states are too close to rank with confidence."]}, "run_times": {"relaxation_and_ground_state": ["r²SCAN single point, 2 runs (18 atoms): 31 s (288 k-points, light settings) and 90 s (80 k-points, spin-polarised) on 4 vCPUs (AMD EPYC).", "r²SCAN single point, 18 runs (spin-polarised): from 31 s (18 atoms, 288 k-points, light settings) to 7.3 min (36 atoms, 144 k-points, light settings) on 16 vCPUs (AMD EPYC), summing to 42 min.", "r²SCAN relaxation (18 atoms, 175 k-points, spin-polarised, 6 steps): 8.9 min on 16 vCPUs (AMD EPYC).", "r²SCAN single point with band energies (36 atoms, 245 k-points, bands at 87 k-points, spin-polarised): 8.8 min on 16 vCPUs (AMD EPYC).", "Together these used 16 vCPU-hours."]}}